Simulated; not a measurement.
{"formula": "YPdAl", "space_group": "Pnma", "property": "surface energy and work function", "of": {"face": "(1 0 0)", "termination": "Y, with Al at 0.79 Å beneath it as cut"}, "method": {"name": "r²SCAN on a slab", "program": "dft", "known_error": "In our r²SCAN tests, work functions were 0.2 eV too low on average and up to 0.7 (37 faces of 16 crystals), and five elements' mean surface energies within 21% of measurement; compounds' are untested."}, "notes": ["The surface stress is rough: in our test on one face of a metal, it went from 0.8 to 1.9 N/m with the mesh and the thickness.", "The cut breaks 17.5 Y–Al (3.21 to 3.27 Å), 11.7 Y–Pd (3.12 Å), 11.7 Y–Y (3.60 to 3.62 Å), 5.8 Al–Al (3.16 Å) and 5.8 Pd–Al (2.60 Å) bonds per nm², for the two new faces together.", "The slab is bare and stoichiometric. A learned potential (PET-OMat) chose its cut and starting positions, from which r²SCAN relaxed it. A reconstruction may have been missed, and no other thickness was tried."], "values": {"surface_energy_J_per_m2": 1.46, "work_function_eV": 2.86, "tensile_surface_stress_averaged_over_directions_N_per_m": 1.1, "outer_atoms_move_out_from_slab_middle_A": {"Y": -0.2}}, "structure": {"cell": {"a": 6.934, "b": 4.45, "c": 7.705}, "sites": [["Y", "4c", 0.0312, 0.25, 0.1813], ["Pd", "4c", 0.2759, 0.25, 0.8841], ["Al", "4c", 0.1457, 0.25, 0.564]], "relaxed_in": "r²SCAN", "starting_structure": "a calculated one from the Materials Project", "slab": {"atoms": 24, "thickness_A": 13.9, "surface_cell": {"a": 4.45, "b": 7.71, "gamma": 90.0}}}, "ground_state": {"method": "r²SCAN", "program": "dft", "energy_above_hull_meV_per_atom": 0, "magnetic_order": "none"}, "run_times": {"this_property": ["The learned potential PET-OMat, first guess at the structure, which DFT may not use (12 atoms): 8 s on 4 vCPUs (AMD EPYC).", "The learned potential PET-OMat, screening and relaxations of candidate slabs, 3 runs (at most 112 atoms): from 59 s (1 face) to 4.2 min (13 faces) on 16 vCPUs (AMD EPYC), summing to 6.2 min.", "r²SCAN relaxation in a fixed cell, 3 runs (24 atoms, cell with vacuum, 5 steps): from 32 s (36 k-points) to 49 s (54 k-points) on 16 vCPUs (AMD EPYC), summing to 1.9 min.", "r²SCAN single point, 6 runs: from 16 s (12 atoms, 936 k-points) to 50 s (24 atoms, 104 k-points, cell with vacuum) on 16 vCPUs (AMD EPYC), summing to 3.2 min.", "Together these used 3.0 vCPU-hours.", "These runs were for 3 cuts of its faces together."]}}